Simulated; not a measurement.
{"formula": "Cs2Nb3O5Cl7", "space_group": "C2/c", "property": "surface energy and band edges", "of": {"face": "(3 1 0)", "termination": "Cl (out of O2Cl2), with Cl at 1.52 Å, CsCl at 1.63 Å, Cs at 2.08 Å, Nb at 2.16 Å, 2 O at 2.79 Å, 2 O at 3.30 Å, Nb2Cl2 at 3.59 Å, Cl at 4.09 Å, Cl at 4.18 Å, O2Cl (out of O2Cl2) at 4.62 Å and Cl at 5.06 Å beneath it as cut"}, "method": {"name": "r²SCAN+rVV10 on a slab", "program": "dft"}, "notes": ["The cut isn't flat, but goes round some atoms.", "The cut breaks 16.2 Cs–Cl (3.34 to 3.90 Å) and 2.3 Nb–O (2.11 Å) bonds per nm², for the two new faces together.", "The slab is bare and stoichiometric. A learned potential (PET-OMat) chose its cut and starting positions, from which r²SCAN+rVV10 relaxed it, with its middle held.", "The remaining notes are on the crystal's structure and ground state.", "The gap in r²SCAN+rVV10 is typically 20 to 30% too narrow, by our tests."], "caution": "Some of these results are doubtful; see the notes after them.", "values": {"surface_energy_J_per_m2": null, "ionisation_energy_eV": null, "electron_affinity_eV": null}, "structure": {"cell": {"a": 17.177, "b": 8.874, "c": 11.096, "beta": 109.7}, "sites": [["Cs", "8f", 0.1996, 0.0468, 0.3545], ["Nb", "4e", 0, 0.4657, 0.25], ["Nb", "8f", 0.0028, 0.2128, 0.976], ["O", "4a", 0, 0, 0], ["O", "8f", 0.0008, 0.3981, 0.8764], ["O", "8f", 0.0007, 0.2868, 0.1247], ["Cl", "4e", 0, 0.9051, 0.25], ["Cl", "8f", 0.1467, 0.2102, 0.616], ["Cl", "8f", 0.1481, 0.4414, 0.3257], ["Cl", "8f", 0.1515, 0.2178, 0.0419]], "relaxed_in": "r²SCAN+rVV10", "starting_structure": "a calculated one from the Materials Project", "slab": {"atoms": 102, "thickness_A": 13.8, "surface_cell": {"a": 11.1, "b": 15.84, "gamma": 79.5}}}, "ground_state": {"method": "r²SCAN+rVV10", "program": "dft", "energy_above_hull_meV_per_atom": 0, "magnetic_order": "none"}, "notes_on_the_results": {"notes": ["More than 3.5 Å below the face, neighbouring atoms move 0.7 Å against each other as the slab relaxes, so it may no longer be a piece of this crystal. So its figures are unreliable, and none is given as a value."], "on_the_method": {"known_error": "None applies, since it gives no value."}}, "run_times": {"this_property": ["The learned potential PET-OMat, first guess at the structure, which DFT may not use (34 atoms): 11 s on 4 vCPUs (AMD EPYC).", "The learned potential PET-OMat, screening and relaxations of candidate slabs, 4 runs: from 3.5 min (at most 128 atoms, 1 face) to 12 min (at most 128 atoms, 12 faces) on 16 vCPUs, summing to 24 min.", "r²SCAN+rVV10 relaxation in a fixed cell, 4 runs (4 k-points, cell with vacuum): from 38 s (68 atoms, 7 steps) to 2.0 min (102 atoms, 8 steps) on 16 vCPUs (AMD EPYC), summing to 4.5 min.", "r²SCAN+rVV10 single point, 8 runs: from 12 s (34 atoms, 24 k-points) to 59 s (102 atoms, 4 k-points, cell with vacuum) on 16 vCPUs, summing to 4.4 min.", "r²SCAN+rVV10 single point with band energies, 3 runs: from 7 s (34 atoms, 15 k-points, bands at 1 k-point) to 87 s (102 atoms, 6 k-points, bands at 14 k-points, cell with vacuum) on 16 vCPUs (AMD EPYC), summing to 1.7 min.", "HSE06 single point with band energies (34 atoms, 15 k-points, bands at 2 k-points): 36 s on 32 vCPUs (AMD EPYC).", "HSE06 single point (68 atoms, 4 k-points, cell with vacuum): 3.2 min on 16 vCPUs (Intel Xeon).", "Together these used 11 vCPU-hours.", "These runs were for 3 cuts of its faces together."]}}